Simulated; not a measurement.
{"material": "amorphous SiO₂/largely crystalline HfO₂ with an oxide layer of 50% Y and 50% Zr", "family": "dipole layers between amorphous silica and largely crystalline hafnia", "design": {"dopant": "Y", "codopant": "Zr", "share": 50}, "added_cations_1e14_per_cm2": {"Y": 3.63, "Zr": 3.63}, "method": "Learned potentials made this structure. NEP89 quenched the two films, and PET-MAD relaxed them, and then, with every mass set to 25 u, melted the middle of the stack at 5000 K, held it at 3200 K for 4.5 ps, cooled it to 1400 K in 9 ps and then to 100 K, and relaxed it. r²SCAN at 500 eV (PAW, Γ point, dipole correction) then relaxed it for up to 12 steps, towards 0.12 eV/Å. Atoms tagged 0 stayed where the potentials put them, and those tagged 2 moved as one body. The undoped stacks' and crystalline oxides' values were calculated beforehand in the DFT code, with the same PAW files. A threshold shift is the vacuum step of a blank, which is the same stack with a layer of HfO₂, less this stack's.", "check_against_measurements": "This method missed its check: for six elements, differences between mean shifts were 0.32 V off, where 0.25 was allowed and predicting no change gives 0.44. That supports a large change's direction, and not its size. The other quantities are unchecked. Measured with Y alone, in other stacks: −0.14 V for 0.1 nm of its oxide, and −0.22 V for 0.7 nm (Zheng et al., IEEE Transactions on Electron Devices, 2022). No measured shift was compared for Zr.", "limits": "There is no silicon channel, gate metal or fixed charge, and the layer was put at the interface by hand. The potentials have no explicit long-range electrostatics. PET-MAD's energies favour large dipoles more than r²SCAN's do, so it probably exaggerates differences between layers. The slab's free faces can set its gap. The melt's height is fixed by an assumed volume for each oxide, which the added thickness mostly repeats.", "note": "This is one small glass. Its step scatters from glass to glass by 0.6 to 1.2 V, depending on the layer, so only the mean of many is a prediction. A state's shares are as the DFT code divides it among the atoms, and another division would give other shares.", "zero_of_the_shifts": "The blank only adds HfO₂ to HfO₂, which should shift nothing, yet its vacuum step lies 0.26 ± 0.05 V from that of the stack with no layer, for an unknown cause. So the zero of these shifts is unsure by about that much, and those from the blank were mostly more negative than the measured ones.", "threshold_shift_of_all_cells_V": {"mean": -0.286, "standard_error": 0.068, "cells": 128, "mean_from_the_stack_with_no_layer": -0.021}, "r2SCAN": {"vacuum_step_hafnia_less_silica_eV": -0.673, "slab_gap_eV": 4.438, "highest_filled_state_shares": {"Si": 0.0, "O": 0.95, "Hf": 0.05, "Y": 0.0, "Zr": 0.0}, "lowest_empty_state_shares": {"Si": 0.0, "O": 0.33, "Hf": 0.06, "Y": 0.05, "Zr": 0.55}, "threshold_shift_V": -1.239, "largest_force_left_eV_per_angstrom": 0.096, "dopants": {"Y": {"effective_coordination_number": 5.34, "oxygen_bond_angstrom": 2.244, "share_of_its_oxygens_on_Si": 0.29, "share_of_its_oxygens_on_Hf": 0.53}, "Zr": {"effective_coordination_number": 4.68, "oxygen_bond_angstrom": 2.05, "share_of_its_oxygens_on_Si": 0.35, "share_of_its_oxygens_on_Hf": 0.41}}, "Si_O_Si_bridges": 44, "oxygens_on_one_Si": 8, "O_O_bonds": 0}, "structure_from_the_learned_potentials": {"cell_angstrom": [10.5, 10.5, 29.0], "elements": "Si Si O O O O Si Si O Si Si Si O O Si O O O O O Si Si Si O Si Si O O Si Si O Si O O O O O Si Si O O O O O O O O O O O Si O Si O O O Si O O O Si O O O O O O O O Si Si O O O O O O O O Hf Hf O Hf Hf O O Hf O O Hf Hf O O O Hf O O O O O O O Hf O O Hf Hf Hf Hf O O Hf Hf O O O Hf Hf O O O O O O Hf O O Hf Hf O O O O Hf O O Hf O O O Hf O Hf O Y O Y O Zr Y O Zr O Zr Y Zr O O O O O O O O O O", "tags": "0101000101110111110101010110000011101111000110111011010110100001100110101222221122222221122112121212111111122221122122211121221212122111112211111111111111111111111111", "positions_angstrom": [[0.085, 1.847, 6.212], [1.029, 8.117, 9.207], [5.733, 1.923, 8.875], [1.545, 2.68, 11.358], [9.48, 2.924, 5.581], [9.494, 8.159, 6.152], [8.336, 3.964, 6.208], [1.403, 9.251, 12.048], [6.788, 7.422, 5.922], [3.157, 2.983, 11.233], [6.925, 1.896, 9.922], [3.736, 0.588, 12.843], [6.843, 3.628, 5.633], [3.56, 6.77, 11.7], [5.0, 7.117, 11.012], [2.651, 5.877, 14.034], [5.657, 5.708, 10.54], [0.264, 10.331, 12.496], [8.656, 5.58, 6.103], [8.409, 7.785, 13.704], [0.212, 9.227, 6.503], [0.339, 3.884, 11.32], [4.4, 2.756, 8.48], [10.008, 3.519, 12.646], [8.275, 7.118, 6.584], [8.736, 7.092, 9.716], [1.409, 8.993, 10.479], [4.267, 8.167, 5.141], [3.259, 9.254, 5.891], [3.869, 7.798, 8.259], [1.657, 8.867, 5.78], [5.261, 3.991, 5.894], [6.55, 0.792, 11.011], [8.254, 5.686, 10.367], [1.025, 8.014, 12.99], [4.216, 2.88, 5.269], [2.921, 9.781, 12.391], [6.633, 0.656, 12.608], [6.983, 4.901, 10.982], [3.599, 3.38, 9.74], [1.594, 2.156, 5.663], [10.28, 0.24, 6.016], [2.362, 7.375, 8.687], [4.728, 7.968, 9.648], [0.614, 0.209, 15.02], [8.092, 7.309, 8.204], [8.385, 1.566, 9.306], [3.926, 1.628, 11.595], [6.993, 3.395, 10.477], [3.715, 9.208, 7.461], [6.869, 3.601, 13.716], [8.375, 8.18, 10.901], [5.203, 6.975, 5.82], [6.979, 4.753, 12.584], [8.313, 3.641, 7.788], [7.662, 9.935, 12.837], [7.622, 8.363, 12.354], [0.012, 2.103, 7.814], [10.342, 7.057, 9.514], [4.516, 6.73, 7.26], [3.172, 1.799, 5.94], [5.078, 5.465, 5.194], [3.427, 1.845, 7.551], [1.252, 5.261, 11.571], [10.066, 3.617, 9.898], [3.462, 0.288, 5.384], [4.916, 3.97, 7.506], [9.079, 9.212, 16.152], [5.235, 0.195, 13.28], [9.313, 2.744, 8.682], [2.631, 5.644, 12.428], [0.502, 9.185, 8.122], [3.674, 2.554, 16.468], [4.289, 4.2, 22.046], [1.812, 2.445, 23.804], [4.621, 5.95, 23.858], [9.871, 2.442, 23.859], [1.812, 5.947, 23.805], [5.298, 0.697, 18.187], [9.357, 5.955, 18.508], [3.178, 9.447, 22.331], [7.061, 9.448, 23.803], [5.766, 7.696, 23.433], [0.515, 4.192, 23.434], [4.289, 0.698, 22.047], [1.761, 7.697, 21.846], [0.514, 7.693, 23.433], [2.546, 7.332, 17.992], [7.963, 4.176, 18.119], [0.517, 0.693, 23.434], [8.429, 9.446, 22.331], [10.398, 7.684, 18.269], [5.609, 5.896, 19.953], [9.541, 0.694, 22.046], [4.102, 2.457, 18.548], [7.011, 7.693, 21.846], [2.807, 0.729, 18.28], [1.812, 9.445, 23.804], [5.083, 7.685, 18.266], [7.063, 5.948, 23.806], [5.345, 4.178, 18.125], [9.623, 2.425, 16.297], [6.754, 4.14, 19.768], [2.889, 9.343, 20.065], [5.6, 2.456, 19.977], [1.397, 7.673, 19.723], [1.384, 4.178, 19.755], [3.178, 5.949, 22.331], [5.764, 0.696, 23.434], [4.62, 9.446, 23.858], [7.059, 2.445, 23.803], [4.184, 9.51, 18.472], [9.371, 9.49, 18.373], [9.872, 5.944, 23.856], [1.761, 4.196, 21.848], [5.63, 9.468, 19.971], [8.428, 2.443, 22.332], [8.428, 5.944, 22.331], [4.618, 2.449, 23.859], [8.157, 9.407, 20.108], [2.86, 2.381, 20.228], [0.179, 0.589, 18.036], [9.539, 4.192, 22.047], [8.106, 0.711, 18.215], [3.178, 2.448, 22.331], [7.011, 0.695, 21.847], [0.328, 2.435, 19.778], [5.763, 4.197, 23.435], [9.399, 2.349, 18.23], [7.008, 4.198, 21.848], [8.129, 5.959, 20.143], [1.761, 0.698, 21.846], [9.539, 7.695, 22.044], [6.644, 7.7, 19.727], [8.898, 5.98, 16.374], [2.868, 6.032, 20.218], [6.766, 0.719, 19.717], [0.049, 4.346, 17.992], [4.29, 7.698, 22.044], [9.871, 9.444, 23.858], [1.418, 0.681, 19.751], [0.322, 5.917, 20.007], [4.049, 5.864, 18.57], [0.336, 9.452, 19.952], [6.553, 4.742, 16.365], [6.165, 6.762, 15.757], [2.33, 0.782, 16.153], [8.138, 2.474, 20.157], [10.359, 9.005, 14.437], [10.056, 4.254, 15.534], [7.833, 7.725, 18.056], [7.883, 7.583, 15.87], [2.826, 4.161, 18.436], [2.8, 7.421, 15.945], [0.65, 1.772, 13.448], [3.393, 3.971, 15.063], [1.484, 3.375, 14.881], [6.076, 7.842, 12.045], [2.91, 1.388, 13.968], [0.955, 7.759, 15.576], [3.456, 4.162, 12.335], [5.446, 3.782, 14.529], [3.443, 9.313, 16.366], [3.717, 5.546, 16.364], [7.946, 3.984, 14.835], [7.105, 2.072, 13.215]]}, "structure_after_r2SCAN": {"cell_angstrom": [10.5, 10.5, 29.0], "elements": "Si Si O O O O Si Si O Si Si Si O O Si O O O O O Si Si Si O Si Si O O Si Si O Si O O O O O Si Si O O O O O O O O O O O Si O Si O O O Si O O O Si O O O O O O O O Si Si O O O O O O O O Hf Hf O Hf Hf O O Hf O O Hf Hf O O O Hf O O O O O O O Hf O O Hf Hf Hf Hf O O Hf Hf O O O Hf Hf O O O O O O Hf O O Hf Hf O O O O Hf O O Hf O O O Hf O Hf O Y O Y O Zr Y O Zr O Zr Y Zr O O O O O O O O O O", "tags": "0101000101110111110101010110000011101111000110111011010110100001100110101222221122222221122112121212111111122221122122211121221212122111112211111111111111111111111111", "positions_angstrom": [[0.085, 1.847, 6.212], [1.016, 8.106, 9.2], [5.733, 1.923, 8.875], [1.477, 2.5, 11.207], [9.48, 2.924, 5.581], [9.494, 8.159, 6.152], [8.336, 3.964, 6.208], [1.341, 9.131, 12.068], [6.788, 7.422, 5.922], [3.049, 2.839, 11.093], [6.953, 1.795, 9.875], [3.66, 0.543, 12.613], [6.843, 3.628, 5.633], [3.522, 6.56, 11.558], [4.985, 6.944, 10.943], [2.788, 5.658, 13.922], [5.665, 5.542, 10.482], [0.201, 10.121, 12.685], [8.656, 5.58, 6.103], [8.378, 7.52, 13.549], [0.212, 9.227, 6.503], [0.289, 3.65, 11.385], [4.4, 2.756, 8.48], [9.986, 3.245, 12.716], [8.275, 7.118, 6.584], [8.746, 7.038, 9.688], [1.318, 9.004, 10.481], [4.267, 8.167, 5.141], [3.259, 9.254, 5.891], [3.869, 7.798, 8.259], [1.657, 8.867, 5.78], [5.261, 3.991, 5.894], [6.566, 0.619, 10.897], [8.256, 5.627, 10.314], [1.093, 7.778, 12.887], [4.216, 2.88, 5.269], [2.868, 9.673, 12.394], [6.6, 0.497, 12.497], [7.024, 4.794, 10.936], [3.549, 3.408, 9.678], [1.594, 2.156, 5.663], [10.28, 0.24, 6.016], [2.362, 7.375, 8.687], [4.743, 7.887, 9.637], [1.074, -0.342, 15.137], [8.092, 7.309, 8.204], [8.394, 1.502, 9.214], [3.856, 1.461, 11.302], [7.058, 3.272, 10.482], [3.715, 9.208, 7.461], [6.874, 3.394, 13.57], [8.342, 8.131, 10.836], [5.203, 6.975, 5.82], [7.077, 4.637, 12.54], [8.313, 3.641, 7.788], [7.519, 9.73, 12.834], [7.58, 8.19, 12.286], [0.012, 2.103, 7.814], [10.352, 7.013, 9.484], [4.516, 6.73, 7.26], [3.172, 1.799, 5.94], [5.078, 5.465, 5.194], [3.427, 1.845, 7.551], [1.172, 5.062, 11.62], [9.98, 3.55, 9.956], [3.462, 0.288, 5.384], [4.916, 3.97, 7.506], [9.054, 8.849, 15.967], [5.143, 0.194, 13.167], [9.313, 2.744, 8.682], [2.609, 5.456, 12.329], [0.502, 9.185, 8.122], [3.752, 2.177, 16.187], [4.045, 3.706, 21.762], [1.569, 1.951, 23.52], [4.378, 5.456, 23.574], [9.628, 1.948, 23.575], [1.569, 5.453, 23.521], [5.069, 0.174, 17.873], [9.154, 5.525, 18.228], [2.935, 8.952, 22.047], [6.818, 8.954, 23.519], [5.523, 7.202, 23.149], [0.271, 3.698, 23.15], [4.045, 0.204, 21.763], [1.517, 7.203, 21.561], [0.27, 7.199, 23.148], [2.504, 6.963, 17.797], [7.768, 3.795, 17.792], [0.274, 0.199, 23.15], [8.186, 8.952, 22.047], [10.245, 7.238, 18.002], [5.41, 5.386, 19.78], [9.298, 0.2, 21.762], [3.918, 1.97, 18.288], [6.768, 7.199, 21.562], [2.6, 0.192, 17.864], [1.569, 8.951, 23.52], [4.983, 7.113, 18.038], [6.819, 5.454, 23.521], [5.172, 3.694, 17.946], [9.698, 1.963, 15.82], [6.598, 3.635, 19.484], [2.676, 8.884, 19.811], [5.396, 1.939, 19.701], [1.208, 7.209, 19.443], [1.163, 3.713, 19.456], [2.934, 5.455, 22.047], [5.52, 0.202, 23.149], [4.377, 8.952, 23.574], [6.815, 1.951, 23.519], [4.005, 8.922, 18.26], [9.185, 9.021, 18.166], [9.628, 5.45, 23.572], [1.518, 3.702, 21.564], [5.43, 8.97, 19.697], [8.184, 1.949, 22.048], [8.185, 5.45, 22.047], [4.375, 1.955, 23.575], [7.938, 8.962, 19.849], [2.637, 1.851, 19.918], [-0.101, 0.132, 17.83], [9.295, 3.698, 21.763], [7.878, 0.276, 17.87], [2.935, 1.954, 22.047], [6.767, 0.201, 21.563], [0.117, 1.99, 19.414], [5.52, 3.703, 23.15], [9.263, 1.841, 17.818], [6.765, 3.703, 21.564], [7.918, 5.495, 19.858], [1.518, 0.204, 21.562], [9.296, 7.201, 21.76], [6.468, 7.193, 19.475], [8.771, 5.745, 16.106], [2.617, 5.521, 19.958], [6.566, 0.238, 19.406], [-0.167, 3.915, 17.65], [4.046, 7.204, 21.76], [9.628, 8.949, 23.574], [1.241, 0.211, 19.41], [0.104, 5.442, 19.705], [3.887, 5.351, 18.412], [0.149, 8.988, 19.696], [6.249, 4.492, 16.16], [5.994, 6.507, 15.411], [3.068, 0.166, 15.698], [7.934, 1.988, 19.84], [10.538, 8.598, 14.53], [9.933, 4.06, 15.334], [7.668, 7.325, 17.805], [7.72, 7.303, 15.6], [2.63, 3.672, 18.157], [2.938, 6.882, 15.711], [0.392, 1.467, 13.903], [3.324, 3.558, 14.761], [1.395, 3.322, 14.73], [6.037, 7.658, 11.989], [2.869, 1.407, 13.736], [1.024, 7.179, 15.456], [3.388, 3.947, 12.254], [5.383, 3.496, 14.235], [3.762, 8.675, 16.081], [3.781, 5.054, 16.203], [7.809, 3.691, 14.822], [7.178, 1.889, 13.05]]}, "run_times": ["melt and quench of 2 cells with the learned potential PET-MAD, 64 runs (166 atoms): 2,063 to 6,118 s each on 4 vCPUs (AMD EPYC, Intel Xeon).", "r²SCAN relaxation, 128 runs (166 atoms): 125 to 1,102 s each on 16 vCPUs (AMD EPYC, Intel Xeon).", "HSE06 single point, 4 runs (166 atoms): 423 to 1,475 s each on 16 vCPUs (AMD EPYC, Intel Xeon)."]}